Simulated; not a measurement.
{"formula": "Y7In3N2", "space_group": "Cmmm", "property": "plasma frequency and Fermi velocity", "method": {"name": "r²SCAN", "program": "The DFT code and BoltzTraP2 26.3.1", "known_error": "In our tests on 28 metals, its plasma frequencies missed the measured ones by 13% in the median and were mostly too high, most of all in the magnets Fe and FeSn, at 1.7 and 2.6 times the measured."}, "notes": ["BoltzTraP2 interpolated the bands from 352 irreducible k-points. The sums over the Fermi surface are at 300 K, without spin–orbit coupling. The plasma frequency is Drude's, unscreened. All electrons are taken to have one mean free path λ, which isn't calculated. Correlations that make electrons heavier are left out."], "values": {"plasma_frequency_eV": 2.1, "rms_fermi_velocity_1e5_m_per_s": 3.15, "resistivity_times_mean_free_path_1e-16_ohm_m2": 35.9, "lowest_plasma_frequency_eV": 1.9, "highest_plasma_frequency_eV": 2.36, "resistivity_times_mean_free_path_along_best_axis_1e-16_ohm_m2": 29.6, "resistivity_times_mean_free_path_along_worst_axis_1e-16_ohm_m2": 42.8}, "structure": {"cell": {"a": 4.84, "b": 24.372, "c": 4.721}, "sites": [["Y", "2a", 0, 0, 0], ["Y", "4i", 0, 0.1992, 0], ["Y", "4i", 0, 0.398, 0], ["Y", "4j", 0, 0.0969, 0.5], ["In", "2c", 0.5, 0, 0.5], ["In", "4j", 0, 0.3065, 0.5], ["N", "4i", 0, 0.099, 0]], "relaxed_in": "r²SCAN", "starting_structure": "a calculated one from the Alexandria database"}, "ground_state": {"method": "r²SCAN", "program": "dft", "energy_above_hull_meV_per_atom": 39, "magnetic_order": "none"}, "notes_on_the_results": {"notes": ["The plasma frequency is 2.36 eV along c, 2.02 along a and 1.90 along b, with a root mean square of 2.10.", "The resistivity times λ is 29.6 × 10⁻¹⁶ Ω m² along c, 37.9 along a and 42.8 along b, with a harmonic mean of 35.9."]}, "run_times": {"this_property": ["r²SCAN single point with band energies, 5 runs (12 atoms, 160 k-points): from 8 s (bands at 65 k-points) to 22 s (bands at 352 k-points) on 16 vCPUs (AMD EPYC), summing to 85 s.", "BoltzTraP2, band interpolation and Boltzmann transport, 3 runs (12 atoms, 7 bands): from 2 s (65 irreducible k-points) to 4 s (135 irreducible k-points) on 4 vCPUs (Intel Xeon), summing to 9 s.", "Together these used 23 vCPU-minutes."]}}